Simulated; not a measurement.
{"formula": "Y4Rh9Si5", "space_group": "R-3m", "property": "Raman spectrum", "method": {"name": "harmonic modes at Γ, from force constants by perturbation theory in r²SCAN", "program": "The DFT code, with our own scripts for the modes and their symmetries", "known_error": "In our tests on 8 metals, half of 23 measured Raman lines were met within 2.1%, but three were 13 to 15% off."}, "notes": ["Only a few kinds of bond are examined in naming a mode's motion, so it may also stretch others.", "The lines' areas aren't calculated.", "The k-points can move a metal's low modes far: in our tests a denser mesh raised one by half in one metal, and made a large imaginary one real in another.", "Wavevectors q are in the reciprocal axes of the conventional cell."], "caution": "Some of these results are doubtful; see the notes after them.", "values": {"lines_allowed_by_symmetry": 13, "strongest_line_cm-1": null, "strongest_line_percent_of_area": null, "strongest_line_efficiency_1e-9_per_cm_per_sr": null, "total_efficiency_1e-9_per_cm_per_sr": null, "lines": [{"frequency_cm-1": 70, "symmetry": "Eg", "kinetic_energy_and_motion": "Rh 84%"}, {"frequency_cm-1": 102, "symmetry": "Eg", "kinetic_energy_and_motion": "Y 85%"}, {"frequency_cm-1": 112, "symmetry": "Eg", "kinetic_energy_and_motion": "Rh 92%"}, {"frequency_cm-1": 129, "symmetry": "A1g", "kinetic_energy_and_motion": "Y 82%, Rh 17%"}, {"frequency_cm-1": 145, "symmetry": "A1g", "kinetic_energy_and_motion": "Rh 80%, Y 19%"}, {"frequency_cm-1": 161, "symmetry": "Eg", "kinetic_energy_and_motion": "Y 93%"}, {"frequency_cm-1": 185, "symmetry": "A1g", "kinetic_energy_and_motion": "Y 99%"}, {"frequency_cm-1": 205, "symmetry": "Eg", "kinetic_energy_and_motion": "Rh 85%"}, {"frequency_cm-1": 252, "symmetry": "A1g", "kinetic_energy_and_motion": "Rh 87%"}, {"frequency_cm-1": 295, "symmetry": "Eg", "kinetic_energy_and_motion": "Si 83%; stretches Rh–Si"}, {"frequency_cm-1": 322, "symmetry": "Eg", "kinetic_energy_and_motion": "Si 93%; stretches Rh–Si"}, {"frequency_cm-1": 427, "symmetry": "A1g", "kinetic_energy_and_motion": "Si 88%; stretches Rh–Si"}, {"frequency_cm-1": 459, "symmetry": "A1g", "kinetic_energy_and_motion": "Si 97%; stretches Rh–Si"}], "optical_modes_by_where_symmetry_allows_them": {"Raman": "6A1g + 7Eg", "infrared": "8A2u + 10Eu", "neither Raman nor infrared": "2A1u + A2g"}}, "structure": {"cell": {"a": 5.507, "c": 33.471}, "sites": [["Y", "6c", 0, 0, 0.3512], ["Y", "6c", 0, 0, 0.4489], ["Rh", "9d", 0.5, 0, 0.5], ["Rh", "18h", 0.1663, 0.8337, 0.9414], ["Si", "3a", 0, 0, 0], ["Si", "6c", 0, 0, 0.1118], ["Si", "6c", 0, 0, 0.2216]], "relaxed_in": "r²SCAN", "starting_structure": "a calculated one from the Materials Project"}, "ground_state": {"method": "r²SCAN", "program": "dft", "energy_above_hull_meV_per_atom": 27, "magnetic_order": "none"}, "notes_on_the_results": {"notes": ["In r²SCAN the crystal has no gap, so any laser would be in resonance.", "The lowest frequency is too near zero to tell whether the crystal would distort, since for such a vibration a real one under 39 cm⁻¹ can't be told from an imaginary one.", "An imaginary mode, Eu at 12i cm⁻¹, isn't Raman-active, and so isn't among the lines.", "Its harmonic spectrum, by frozen waves, has a mode of 53i cm⁻¹ at q = (1/2, 0, 1/2), so the crystal may distort at 0 K, and all of this is for the undistorted structure."]}, "run_times": {"this_property": ["r²SCAN DFPT Γ-point phonons with their ground state (18 atoms, 392 k-points): 1.8 h on 16 vCPUs (AMD EPYC)."]}}